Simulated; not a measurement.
{"formula": "Fr2KAt3", "space_group": "P-3m1", "property": "electric field gradients and quadrupole couplings", "method": {"name": "r²SCAN+rVV10", "program": "dft", "known_error": "In our tests on 74 crystals, 83 quadrupole couplings of various elements lay typically 10% from the measured ones, and within 25% four times in five, though small ones can be far off."}, "notes": ["The gradients are for atoms at rest. Vzz is the tensor's principal value of largest size. A coupling is the size of eQVzz/h, for the isotope's tabulated quadrupole moment Q (Stone, IAEA, INDC(NDS)-0833, 2021). A site's number counts its element's sites in the structure's order.", "Spin–orbit coupling is left out, which can move the gradients at and beside At. In our tests it moved some heavy elements' by next to nothing, and Bi's in Bi₂Se₃ by over half.", "We haven't compared a gradient at Fr, At1 and At2 with measurement, so the known error doesn't cover it.", "The remaining notes are on the crystal's structure and ground state.", "Nearly all the compounds of At and Fr from which the hull is built are copies of like elements' compounds, so a missing competing phase is likelier than usual.", "Spin–orbit coupling, left out unless a result names it, is strong in At. In our r²SCAN tests it raised four astatides' formation energies by 0.2 eV per At atom, lowered KAtF₄'s by as much, and narrowed the astatides' gaps by up to 0.9 eV.", "The gap in r²SCAN+rVV10 is typically 20 to 30% too narrow, by our tests.", "With spin–orbit coupling a gap in r²SCAN+rVV10 is usually too narrow, so it needn't be nearer the real one than the gap without."], "values": {"sites": {"Fr": {"Vzz_1e21_V_per_m2": -5.68, "asymmetry": 0.0}, "K": {"Vzz_1e21_V_per_m2": 0.54, "asymmetry": 0.0, "Vzz_axis": "along c", "isotope": "39K", "quadrupole_coupling_size_MHz": 0.793, "highest_NQR_line_MHz": 0.397}, "At1": {"Vzz_1e21_V_per_m2": 5.12, "asymmetry": 0.0}, "At2": {"Vzz_1e21_V_per_m2": -2.5, "asymmetry": 0.0}}}, "structure": {"cell": {"a": 5.399, "c": 13.586}, "sites": [["Fr", "2d", "1/3", "2/3", 0.32], ["K", "1a", 0, 0, 0], ["At", "1b", 0, 0, 0.5], ["At", "2d", "1/3", "2/3", 0.8605]], "relaxed_in": "r²SCAN+rVV10", "starting_structure": "a guess, made by putting other elements into another crystal's structure, with its cell estimated from like compounds, by learned potentials and a fit to DFT's volumes"}, "ground_state": {"method": "r²SCAN+rVV10", "program": "dft", "energy_above_hull_meV_per_atom": 46, "magnetic_order": "none"}, "run_times": {"this_property": ["r²SCAN+rVV10 single point with electric field gradients (6 atoms, 144 k-points): 34 s on 4 vCPUs (Intel Xeon)."]}}